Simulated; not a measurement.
{"formula": "BaAu4In2Al", "space_group": "R-3m", "property": "relaxed structure and formation energy", "method": {"name": "r²SCAN", "program": "dft", "known_error": "On alloys and other crystals with few anions or none in our tests, it missed measured formation enthalpies by 0.05 eV per atom and volumes by 1.5% on average. Its competing phases and elements may have used any of our builds. Put on one zero, their energies agreed within 0.13 meV per atom in nine of ten, but about one magnetic run in fifty ended in another state."}, "notes": ["A learned potential took the relaxation's first steps, and DFT finished it. No distortion of lower symmetry was looked for, except any that an order of spins or orbitals brings, so the crystal may be unstable against one.", "The values with spin–orbit coupling rest on a further run, with no atom moved. All the others leave it out.", "The hull is built from a list of measured and predicted phases of these elements, in the same method. Most of those were relaxed by a learned potential and then loosely by DFT, which in a few left the potential's cell as it was.", "In our tests the cohesive energies of 22 transition metals missed by 0.4 eV per atom on average, and a compound carries its elements' errors in proportion.", "The states at the Fermi level are averaged over about 0.1 eV.", "A label such as Au1 counts that element's sites, in the structure's order.", "The formation energy is relative to bcc Ba, fcc Au, tetragonal In and fcc Al.", "Our list of phases has no other structure of this formula, so none was compared."], "values": {"formation_energy_eV_per_atom": -0.471, "energy_above_hull_meV_per_atom": 115, "cohesive_energy_eV_per_atom": 3.49, "band_gap_eV": 0.0, "states_at_fermi_level_per_eV_per_atom": 0.31, "unenhanced_sommerfeld_coefficient_mJ_per_K2_per_mol_of_atoms": 0.73, "density_g_per_cm3": 10.62, "volume_Å3_per_atom": 23.1, "magnetic_order": "none", "formation_energy_with_spin_orbit_eV_per_atom": -0.476, "band_gap_with_spin_orbit_eV": 0.0, "states_at_fermi_level_with_spin_orbit_per_eV_per_atom": 0.32, "dimensions_of_bonding": 3, "is_polar": false, "nearest_neighbours_Å": {"Au–Al": 2.7, "Au–In": 2.71, "Ba–Au": 3.49}, "neighbours": {"Ba": "6 Au at 3.49 Å and 6 In at 3.77 Å", "Au1": "3 Al at 2.75 Å, 4 In (1 at 2.91 and 3 at 3.17 Å) and 6 Au (3 at 2.95 and 3 at 3.40 Å)", "Au2": "1 Al at 2.70 Å, 3 In at 2.71 Å, 3 Au at 3.40 Å and 3 Ba at 3.49 Å", "In": "7 Au (3 at 2.71, 1 at 2.91 and 3 at 3.17 Å), 3 Al at 3.53 Å and 3 Ba at 3.77 Å", "Al": "8 Au (2 at 2.70 and 6 at 2.75 Å) [distorted cube]"}, "lowest_mixture_of_other_formulas": [{"formula": "BaAu3In3", "space_group": "Pmmn", "share_of_atoms": 0.525, "formation_energy_eV_per_atom": -0.584, "structure_is_by_analogy": true}, {"formula": "BaAu5Al2", "space_group": "Pnma", "share_of_atoms": 0.4, "formation_energy_eV_per_atom": -0.625, "structure_is_by_analogy": true}, {"formula": "AuAl2", "space_group": "Fm-3m", "share_of_atoms": 0.037, "formation_energy_eV_per_atom": -0.483, "structure_is_from": "the Materials Project"}, {"formula": "AuIn2", "space_group": "Fm-3m", "share_of_atoms": 0.037, "formation_energy_eV_per_atom": -0.312, "structure_is_from": "the Materials Project"}], "energy_above_that_mixture_meV_per_atom": 115}, "structure": {"cell": {"a": 4.65, "c": 29.615}, "sites": [["Ba", "3a", 0, 0, 0], ["Au", "6c", 0, 0, 0.146], ["Au", "6c", 0, 0, 0.4089], ["In", "6c", 0, 0, 0.2441], ["Al", "3b", 0, 0, 0.5]], "relaxed_in": "r²SCAN", "before_relaxation": {"source": "a calculated one from the Alexandria database", "space_group": "R-3m", "cell": {"a": 4.697, "c": 29.799}, "sites": [["Ba", "3a", 0, 0, 0], ["Au", "6c", 0, 0, 0.1455], ["Au", "6c", 0, 0, 0.4078], ["In", "6c", 0, 0, 0.2443], ["Al", "3b", 0, 0, 0.5]]}}, "notes_on_the_results": {"notes": ["No lower state came from starting with parallel spins."]}, "run_times": {"relaxation_and_ground_state": ["The learned potential PET-MAD, first guess at the structure, which DFT may not use (8 atoms): 12 s on 4 vCPUs (AMD EPYC).", "r²SCAN single point, 5 runs (8 atoms): from 11 s (242 k-points, light settings) to 24 s (578 k-points) on 4 vCPUs (Intel Xeon), summing to 85 s.", "r²SCAN relaxation (8 atoms, 256 k-points, 5 steps): 9 s on 16 vCPUs (AMD EPYC).", "r²SCAN single point with band energies (8 atoms, 338 k-points, bands at 154 k-points): 23 s on 16 vCPUs (Intel Xeon).", "r²SCAN single point with density of states (8 atoms, 100 k-points, 800-point k-mesh for the density of states): 31 s on 4 vCPUs (Intel Xeon).", "r²SCAN+SOC single point with density of states (8 atoms, 100 k-points, 800-point k-mesh for the density of states): 35 s on 16 vCPUs (Intel Xeon).", "Together these used 26 vCPU-minutes."]}}